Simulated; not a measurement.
{"series": "Capture at the levels of Si_Hf–v_O in Hf₀.₅Zr₀.₅O₂ in hafnia's polar orthorhombic form, with Hf and Zr in alternate (001) planes", "what_changes": "the charge", "about": "These values are gathered from the members' own records, and the series may have further members that aren't given here. A pair of members is compared in the methods that have both. The methods disagree on it if two put it in opposite orders, each by more than any stated margin, and it's otherwise too close to tell if one is within that margin. Signs are counted likewise. A percentage is null where the mean size is within the margin. Agreement between methods doesn't show that they're right.", "quantities": [{"quantity": "the level above the valence band, in eV", "methods_and_checks": ["DFT, in supercells of 120 to 224 sites, with the screened hybrid HSE06, r²SCAN with 1/ε∞ of exact exchange (DD-r²SCAN), the middle-range hybrid HISS and plain r²SCAN. Each has its own band edges and its own curves, along the line between the two charges' minima. A small v is a vacancy. HSE06's levels passed their lab check, missing 55 measured ones, mostly in Si, Ge and GaN, by 0.13 eV on average (10% of the gap), while HISS's and r²SCAN's failed it. HSE06's differences within a host missed by 0.14 eV, nearly their own mean size, its only three in oxides were about 0.4 eV too shallow, and no gate oxide or silicon nitride was checked."], "members": [{"member": "(+2/+1)", "note": "It lies on site 2 of O's 4 kinds (2 Hf and 1 Zr at a mean 2.11 Å in the crystal). +1 is never the stable charge.", "HSE06": 4.21, "DD-r²SCAN": 4.53, "HISS": 4.84, "r²SCAN": 3.38}, {"member": "(-1/-2)", "note": "It lies on site 2 of O's 4 kinds (2 Hf and 1 Zr at a mean 2.11 Å in the crystal). Its own record has further notes. In Si_Hf–v_O(-2), Si has left its site.", "HSE06": 4.8, "DD-r²SCAN": 5.29, "HISS": 5.59, "r²SCAN": 4.03}], "agreement": {"margin": 0.03, "all methods": {"on_each_member's_sign": {"agree": 2, "disagree": 0}, "on_each_pair's_order": {"agree": 1, "disagree": 0}}, "DD-r²SCAN against HSE06": {"on_each_member's_sign": {"agree": 2, "disagree": 0}, "on_each_pair's_order": {"agree": 1, "disagree": 0}, "mean_difference": 0.405, "mean_absolute_difference_as_percent_of_the_mean_size": 9.0, "mean_absolute_difference_in_changes_between_members_as_percent_of_their_mean_size": 28.8}, "HISS against HSE06": {"on_each_member's_sign": {"agree": 2, "disagree": 0}, "on_each_pair's_order": {"agree": 1, "disagree": 0}, "mean_difference": 0.71, "mean_absolute_difference_as_percent_of_the_mean_size": 15.8, "mean_absolute_difference_in_changes_between_members_as_percent_of_their_mean_size": 27.1}, "r²SCAN against HSE06": {"on_each_member's_sign": {"agree": 2, "disagree": 0}, "on_each_pair's_order": {"agree": 1, "disagree": 0}, "mean_difference": -0.8, "mean_absolute_difference_as_percent_of_the_mean_size": 17.8, "mean_absolute_difference_in_changes_between_members_as_percent_of_their_mean_size": 10.2}}}, {"quantity": "the mean of the two charges' relaxation energies, in eV", "methods_and_checks": ["DFT, in supercells of 120 to 224 sites, with the screened hybrid HSE06, r²SCAN with 1/ε∞ of exact exchange (DD-r²SCAN), the middle-range hybrid HISS and plain r²SCAN. Each has its own band edges and its own curves, along the line between the two charges' minima. A small v is a vacancy. These missed their lab check: 20 in HSE06, mostly in GaN, were too large by 0.17 eV on average (53% of their mean), as an offset and not a factor, though changes within a host were good to 28%."], "members": [{"member": "(+2/+1)", "note": "It lies on site 2 of O's 4 kinds (2 Hf and 1 Zr at a mean 2.11 Å in the crystal). +1 is never the stable charge. r²SCAN's rests on an extended curve.", "HSE06": 1.21, "DD-r²SCAN": 1.27, "HISS": 1.33, "r²SCAN": 1.12}, {"member": "(-1/-2)", "note": "It lies on site 2 of O's 4 kinds (2 Hf and 1 Zr at a mean 2.11 Å in the crystal). Its own record has further notes. In Si_Hf–v_O(-2), Si has left its site.", "HSE06": 0.96, "DD-r²SCAN": 0.99, "HISS": 1.07, "r²SCAN": 0.86}], "agreement": {"margin": 0.03, "all methods": {"on_each_member's_sign": {"agree": 2, "disagree": 0}, "on_each_pair's_order": {"agree": 1, "disagree": 0}}, "DD-r²SCAN against HSE06": {"on_each_member's_sign": {"agree": 2, "disagree": 0}, "on_each_pair's_order": {"agree": 1, "disagree": 0}, "mean_difference": 0.045, "mean_absolute_difference_as_percent_of_the_mean_size": 4.1, "mean_absolute_difference_in_changes_between_members_as_percent_of_their_mean_size": 12.0}, "HISS against HSE06": {"on_each_member's_sign": {"agree": 2, "disagree": 0}, "on_each_pair's_order": {"agree": 1, "disagree": 0}, "mean_difference": 0.115, "mean_absolute_difference_as_percent_of_the_mean_size": 10.6, "mean_absolute_difference_in_changes_between_members_as_percent_of_their_mean_size": 4.0}, "r²SCAN against HSE06": {"on_each_member's_sign": {"agree": 2, "disagree": 0}, "on_each_pair's_order": {"agree": 1, "disagree": 0}, "mean_difference": -0.095, "mean_absolute_difference_as_percent_of_the_mean_size": 8.8, "mean_absolute_difference_in_changes_between_members_as_percent_of_their_mean_size": 4.0}}}, {"quantity": "the classical barrier to capturing an electron, in eV, where the level is in the gap and the curves give one under 2.5", "methods_and_checks": ["DFT, in supercells of 120 to 224 sites, with the screened hybrid HSE06, r²SCAN with 1/ε∞ of exact exchange (DD-r²SCAN), the middle-range hybrid HISS and plain r²SCAN. Each has its own band edges and its own curves, along the line between the two charges' minima. A small v is a vacancy. These missed their lab check: half of 16 in HSE06 were 0.12 to 2.3 eV where the measured activation energy is under 0.09, so a high one doesn't show that the real capture is slow."], "members": [{"member": "(+2/+1)", "note": "It lies on site 2 of O's 4 kinds (2 Hf and 1 Zr at a mean 2.11 Å in the crystal). +1 is never the stable charge. HSE06's, DD-r²SCAN's, HISS's and r²SCAN's rest on an extended curve.", "HSE06": 0.02, "DD-r²SCAN": 0.08, "HISS": 0.03, "r²SCAN": 0.0}, {"member": "(-1/-2)", "note": "It lies on site 2 of O's 4 kinds (2 Hf and 1 Zr at a mean 2.11 Å in the crystal). Its own record has further notes. In Si_Hf–v_O(-2), Si has left its site.", "HSE06": 0.0, "DD-r²SCAN": 0.01, "HISS": 0.01, "r²SCAN": 0.06}], "agreement": {"margin": 0.03, "all methods": {"on_each_member's_sign": {"agree": 0, "disagree": 0, "too_close_to_tell": 2}, "on_each_pair's_order": {"agree": 0, "disagree": 1}}, "DD-r²SCAN against HSE06": {"on_each_member's_sign": {"agree": 0, "disagree": 0, "too_close_to_tell": 2}, "on_each_pair's_order": {"agree": 0, "disagree": 0, "too_close_to_tell": 1}, "mean_difference": 0.035, "mean_absolute_difference_as_percent_of_the_mean_size": null, "mean_absolute_difference_in_changes_between_members_as_percent_of_their_mean_size": null}, "HISS against HSE06": {"on_each_member's_sign": {"agree": 0, "disagree": 0, "too_close_to_tell": 2}, "on_each_pair's_order": {"agree": 0, "disagree": 0, "too_close_to_tell": 1}, "mean_difference": 0.01, "mean_absolute_difference_as_percent_of_the_mean_size": null, "mean_absolute_difference_in_changes_between_members_as_percent_of_their_mean_size": null}, "r²SCAN against HSE06": {"on_each_member's_sign": {"agree": 0, "disagree": 0, "too_close_to_tell": 2}, "on_each_pair's_order": {"agree": 0, "disagree": 0, "too_close_to_tell": 1}, "mean_difference": 0.02, "mean_absolute_difference_as_percent_of_the_mean_size": null, "mean_absolute_difference_in_changes_between_members_as_percent_of_their_mean_size": null}}}]}